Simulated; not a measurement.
{"formula": "Na2InVF6", "space_group": "P1", "property": "refractive index and optical absorption", "method": {"name": "r²SCAN+U by independent particles, moved to HSE06's gap, without excitons, local fields, phonons or spin–orbit coupling", "program": "dft", "known_error": "We have no test on magnets, and in our tests on 54 other crystals with direct gaps over 1.2 eV, it missed the refractive index measured below the gap by 3% on average."}, "notes": ["In a magnet one shift for all transitions is crude, and those within an ion's own shell, which colour many such crystals, are missing.", "Spin–orbit coupling, which is left out, may change the gap and this spectrum.", "The onsets share the error of HSE06's gap. In our tests on 44 magnetic insulators of 3d metals, HSE06 missed the measured gap, mostly an edge of absorption, by 0.7 eV on average, and was usually too wide.", "Coordinates of k are in the reciprocal axes of the conventional cell.", "The remaining notes are on the crystal's structure and ground state.", "In our tests on five chlorides and bromides, the gap in r²SCAN with a U was up to 1.5 eV too narrow. We have tested no fluoride, whose gap may be several eV too narrow.", "r²SCAN+U can choose the wrong magnetic order, or give one to a crystal that really has none."], "caution": "The crystal's structure or ground state is in some doubt; see the notes after the results.", "values": {"refractive_index_at_long_wavelengths": 1.59, "electronic_permittivity": 2.52, "refractive_index_at_589_nm": 1.62, "refractive_index_at_589_nm_by_polarisation": {"at 24° from a": 1.61, "at 7° from b": 1.62, "nearly perpendicular to the ab plane": 1.62}, "birefringence_at_long_wavelengths": 0.01, "birefringence_at_589_nm": 0.016, "abbe_number": 27, "onset_of_direct_absorption_at_1_per_μm_eV": 3.34, "onset_above_band_gap_eV": 0.06, "onset_of_direct_absorption_at_10_per_μm_eV": 5.49, "direct_absorption_at_589_nm_per_μm": 0, "efficiency_of_an_ideal_solar_cell_0.5_μm_thick_by_direct_absorption_percent": 1.0}, "structure": {"cell": {"a": 5.734, "b": 5.725, "c": 6.25, "alpha": 63.01, "beta": 62.98, "gamma": 59.99}, "sites": [["Na", "1a", 0, 0, 0], ["Na", "1a", 0.4736, 0.476, 0.5838], ["In", "1a", 0.2104, 0.213, 0.3706], ["V", "1a", 0.6741, 0.6726, 0.9846], ["F", "1a", 0.0368, 0.7136, 0.7967], ["F", "1a", 0.3065, 0.6419, 0.2108], ["F", "1a", 0.4534, 0.0404, 0.8113], ["F", "1a", 0.6499, 0.8307, 0.2191], ["F", "1a", 0.7236, 0.4573, 0.7915], ["F", "1a", 0.8324, 0.3081, 0.218]], "relaxed_in": "r²SCAN+U (U = 1 eV on V)", "starting_structure": "a calculated one from the Alexandria database"}, "ground_state": {"method": "r²SCAN+U", "program": "dft", "energy_above_hull_meV_per_atom": 72, "magnetic_order": "ferromagnetic", "kind_of_order_is_decided_in_this_method": false}, "notes_on_the_results": {"notes": ["Every transition is moved up by 1.61 eV, which makes the least direct gap 3.32 eV, as in HSE06. The band gap in HSE06 is 3.28 eV, and without phonons nothing is absorbed between the two.", "The transition across r²SCAN+U's least direct gap, at a point near k = (0.52, 0.2, 0.67), is weak: its Kane energy 2|p|²/m is 0.02 eV, as a mean over polarisations. No transition at that point up to 3.0 eV higher has a mean Kane energy of 1 eV.", "Some polarisation reaches 1 per μm at 3.33 eV, and at 3.49 eV all of them do, a spread of 0.16 eV. The first polarisation lies at 32° from c and the last at 38° from a, 85° apart.", "Up to 10 eV, the mean ε₂, smoothed by 0.1 eV, has peaks of 0.43 at 4.4 eV, 0.65 at 5.5 eV, 3.7 at 6.4 eV and 2.5 at 7.4 eV.", "The remaining notes are on the crystal's structure and ground state.", "The magnetic order is undecided, since the lowest states are too close to rank with confidence.", "The gap depends on the order: in r²SCAN+U and on the same k-points, another state, with opposed spins and no net moment, has a gap that is 0.10 eV wider."]}, "run_times": {"this_property": ["HSE06 single point with band energies (10 atoms, 60 k-points, bands at 8 k-points, spin-polarised): 88 s on 16 vCPUs (Intel Xeon).", "r²SCAN+U single point with independent-particle optics (10 atoms, 336 k-points, 82 bands, k·p interpolation between the k-points, spin-polarised): 75 s on 16 vCPUs (Intel Xeon).", "r²SCAN+U single point with independent-particle optics (10 atoms, 336 k-points, 1 k-point for the optics, 21 empty bands, spin-polarised): 84 s on 16 vCPUs (Intel Xeon).", "Together these used 66 vCPU-minutes."]}}